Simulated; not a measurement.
{"formula": "C12H8Br2CoN4", "space_group": "P-1", "property": "refractive index and optical absorption", "method": {"name": "r²SCAN+rVV10 by independent particles, moved to HSE06's gap, without excitons, local fields, phonons or spin–orbit coupling", "program": "dft", "known_error": "We have no test on magnets, and in our tests on 54 other crystals with direct gaps over 1.2 eV, it missed the refractive index measured below the gap by 3% on average."}, "notes": ["The onsets share the error of HSE06's gap. In our tests on 44 magnetic insulators of 3d metals, HSE06 missed the measured gap, mostly an edge of absorption, by 0.7 eV on average, and was usually too wide.", "Coordinates of k are in the reciprocal axes of the conventional cell.", "The remaining notes are on the crystal's structure and ground state.", "Without a U, the gap in r²SCAN+rVV10 of a compound with moments on an open d shell can be several times too narrow.", "r²SCAN+rVV10 can choose the wrong magnetic order, or give one to a crystal that really has none."], "caution": "Some of these results are doubtful; see the notes after them.", "values": {"refractive_index_at_long_wavelengths": 1.81, "electronic_permittivity": 3.27, "refractive_index_at_589_nm": 1.85, "refractive_index_at_589_nm_by_polarisation": {"at 8° from a": 1.65, "nearly perpendicular to the ac plane": 1.93, "nearly perpendicular to the ab plane": 1.97}, "birefringence_at_long_wavelengths": 0.294, "birefringence_at_589_nm": 0.32, "abbe_number": 23, "onset_of_direct_absorption_at_1_per_μm_eV": 3.38, "onset_above_band_gap_eV": 0.56, "onset_of_direct_absorption_at_10_per_μm_eV": 4.76, "direct_absorption_at_589_nm_per_μm": 0, "efficiency_of_an_ideal_solar_cell_0.5_μm_thick_by_direct_absorption_percent": 1.3}, "structure": {"cell": {"a": 3.684, "b": 13.414, "c": 13.437, "alpha": 86.71, "beta": 87.1, "gamma": 83.95}, "sites": [["Co", "1a", 0, 0, 0], ["Co", "1g", 0, 0.5, 0.5], ["C", "2i", -0.0074, 0.1556, 0.8259], ["C", "2i", 0.051, 0.193, 0.7288], ["C", "2i", 0.0725, 0.4982, 0.2772], ["C", "2i", 0.1332, 0.3368, 0.345], ["C", "2i", 0.1701, 0.4659, 0.1818], ["C", "2i", 0.0846, 0.9929, 0.7779], ["C", "2i", 0.1346, 0.1278, 0.6529], ["C", "2i", 0.1893, 0.5404, 0.1025], ["C", "2i", 0.1493, 0.025, 0.6785], ["C", "2i", 0.229, 0.2987, 0.2524], ["C", "2i", 0.2529, 0.3632, 0.1686], ["C", "2i", 0.2376, 0.9507, 0.6074], ["N", "2i", 0.0596, 0.4356, 0.3576], ["N", "2i", 0.0126, 0.0567, 0.8503], ["N", "2i", 0.2051, 0.6044, 0.0414], ["N", "2i", 0.3138, 0.8873, 0.5529], ["H", "2i", 0.0337, 0.2729, 0.7121], ["H", "2i", -0.0696, 0.2051, 0.8868], ["H", "2i", 0.0058, 0.577, 0.2894], ["H", "2i", 0.1165, 0.2879, 0.4117], ["H", "2i", 0.1888, 0.1546, 0.5767], ["H", "2i", 0.0966, 0.9137, 0.8], ["H", "2i", 0.2892, 0.2184, 0.246], ["H", "2i", 0.3326, 0.336, 0.0956], ["Br", "2i", 0.4405, 0.129, 0.0383], ["Br", "2i", 0.4625, 0.6269, 0.4434]], "relaxed_in": "r²SCAN+rVV10", "starting_structure": "a measured one from the Crystallography Open Database"}, "ground_state": {"method": "r²SCAN+rVV10", "program": "dft", "energy_above_hull_meV_per_atom": 285, "magnetic_order": "ferrimagnetic", "kind_of_order_is_decided_in_this_method": false}, "notes_on_the_results": {"notes": ["Every transition is moved up by 1.66 eV, which makes the least direct gap 3.22 eV, as in HSE06. The band gap in HSE06 is 2.82 eV, and without phonons nothing is absorbed between the two.", "The transition across r²SCAN+rVV10's least direct gap, at the zone-boundary point k = (0, 0.5, 0), is forbidden or nearly so: its Kane energy 2|p|²/m is under 0.01 eV. The first transition at that point whose mean Kane energy is 1 eV or more lies 2.22 eV higher.", "Some polarisation reaches 1 per μm at 3.36 eV, and each has done so by 3.76 eV. But they don't all reach it at once until 4.13 eV.", "Up to 10 eV, the mean ε₂, smoothed, has peaks of 0.29 at 3.5 eV, 7.3 at 6.3 eV, 2.8 at 7.6 eV and 2.2 at 9.5 eV.", "Sunlight (AM1.5G) offers 3.0 mA/cm² above the band gap of 2.82 eV, of which a film 500 nm thick on a mirror, with no reflection at its front, absorbs 0.6 by direct transitions. With only the radiative loss of a perfect absorber with that gap, a film's efficiency would be 1.3%. With so indirect a gap a real film also absorbs with a phonon's help, as silicon does, and could be far more efficient. That is as uncertain as the absorption near the edge.", "The shift exceeds the gap that it corrects, so the strength of the absorption near the edge is uncertain. Where that absorption is strong, the index is uncertain too, even at long wavelengths. In a magnet one shift for all transitions is crude, and those within an ion's own shell, which colour many such crystals, are missing. Local fields would lower the index and the absorption most for light polarised perpendicular to its chains.", "The remaining notes are on the crystal's structure and ground state.", "The crystal's relaxation moved far from the starting structure.", "Its volume ends 6% smaller than in the measured structure from which it began. The calculation leaves out thermal and zero-point expansion.", "An atom of Co has a shortest bond of 2.11 Å, against 1.91 in the starting structure. So it may have ended in a higher spin state than the real crystal's, and then the structure, moments and gap aren't the real one's.", "The magnetic order is undecided, since the lowest states are too close to rank with confidence. Its opposed Co moments are equal, as in an antiferromagnet, and it counts as ferrimagnetic only because no symmetry relates their sites."]}, "run_times": {"this_property": ["HSE06 single point with band energies (54 atoms, 12 k-points, bands at 4 k-points, spin-polarised): 2.0 min on 32 vCPUs (AMD EPYC).", "r²SCAN+rVV10 single point with independent-particle optics, 2 runs (54 atoms, 64 k-points, spin-polarised): 6.8 min (1 k-point for the optics, 84 empty bands) and 51 min (157 empty bands) on 16 vCPUs (AMD EPYC).", "Together these used 16 vCPU-hours."]}}